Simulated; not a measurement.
{"formula": "Ir2S3", "space_group": "Pbcn", "property": "point defect", "of": {"defect": "interstitial S"}, "method": {"name": "r²SCAN supercell at one k-point, searched from several starting structures in PBEsol, corrected for its size, and set against HSE06's band edges", "program": "VASP 6.6.1, with our DFT code for the band edges and the permittivity, and pydefect 0.10.1 for the correction", "known_error": "This sort of defect wasn't checked systematically, but donors' levels deeper than 0.1 eV were 0.4 eV from measured ones on average, and anion vacancies' 0.6 eV; formation energies were 0.5 eV off for Schottky and Frenkel pairs, nearly all in halides, and a like calculation of neutral oxygen vacancies was 0.8 eV off."}, "notes": ["Charges from +2 to −2 were calculated, in a supercell of 80 atoms whose images lie 12.1 Å apart. There, at one mean-value k-point, away from Γ, VASP relaxed 20 defect structures with PBEsol, and then, with r²SCAN, the best at each charge that the defect held. A relaxation stops, often at its first step in the second functional, once it is predicted to gain under 4 meV more in the first or 8 meV in the second, and that gain is counted. One that runs out of steps may have up to 50 meV left. The size correction (after Kumagai and Oba) uses a static permittivity of 16.7 to 18.4 by axis."], "caution": "Some of these results are doubtful; see the notes after them.", "values": {"host_band_gap_eV": 1.78, "stable_charges": [2, 1, 0], "transition_levels": [{"charges": "+2/+1", "above_valence_band_eV": 0.56, "below_conduction_band_eV": 1.22}, {"charges": "+1/0", "above_valence_band_eV": 0.62, "below_conduction_band_eV": 1.16}], "formation_energy_with_fermi_level_at_valence_band_top_eV": {"+2": 4.57, "+1": 5.13, "0": 5.75, "-1": 7.6, "-2": 9.66}, "formation_energy_with_fermi_level_in_mid_gap_eV": 5.75, "growth_for_these_energies": {"favours_the_defect": "most", "chemical_potentials_from_elements_at_0_K_eV": {"S": -0.6}, "in_equilibrium_with": ["solid IrS₂ from the Materials Project"]}, "opposite_growth": {"chemical_potentials_from_elements_at_0_K_eV": {"S": -0.84}, "in_equilibrium_with": ["elemental Ir"], "adds_to_formation_energy_eV": 0.25}, "unpaired_electrons": {"+2": 0, "+1": 1, "0": 0}, "capture_of_a_carrier": {"charge_before": 1, "captures": "electron", "zero_phonon_line_eV": 1.16, "relaxation_energy_eV": 0.29, "mean_phonon_energy_meV": null, "huang_rhys_factor": null, "classical_barrier_to_nonradiative_capture_eV": null, "emission_peak_if_radiative_eV": 0.87, "emission_width_at_300_K_eV": 0.29}}, "structure": {"cell": {"a": 8.502, "b": 6.027, "c": 6.167}, "sites": [["Ir", "8d", 0.1078, 0.2493, 0.0297], ["S", "4c", 0, 0.5452, 0.25], ["S", "8d", 0.1502, 0.1093, 0.391]], "relaxed_in": "r²SCAN", "starting_structure": "a calculated one from the Materials Project"}, "ground_state": {"method": "r²SCAN", "program": "our DFT code", "energy_above_hull_meV_per_atom": 0, "magnetic_order": "none"}, "notes_on_the_results": {"notes": ["Aligned by the mean electrostatic potential, HSE06's valence-band top lies 0.42 eV below r²SCAN's, and its conduction-band bottom 0.32 eV above r²SCAN's, whose gap is 1.04 eV with the supercell's settings. These values leave out spin–orbit coupling, which narrows the ground state's gap by 0.04 eV. Unless it is said below, a deep level stays put while those edges move, so its depth changes by that edge's shift.", "No negative state was found to be stable in the gap (though the crossing (0/−1) lies only 0.06 eV inside the conduction band).", "At a charge of 0, it has 2 S at 1.97 to 2.37 Å and 1 Ir at 2.16 Å, and one S atom has moved 0.7 Å away from it. At a charge of +1, with one unpaired electron and 67% of the atoms' spin on four Ir and two S, it has 1 S at 1.99 Å and 2 Ir at 2.23 to 2.38 Å, and one S atom has moved 1.0 Å away from it. At a charge of +2, it has 1 S at 2.02 Å and 2 Ir at 2.27 to 2.42 Å, and one S atom has moved 1.0 Å away from it.", "At a charge of −2 it or the atoms near it can rearrange, but the best such structure that was found misses being stable by 0.35 eV where it comes nearest: it has 2 S at 1.98 to 2.37 Å and 1 Ir at 2.17 Å, and one S atom has moved 0.8 Å away from it.", "From its element at 0 K, whatever else that would form, it costs 0.60 eV less.", "At a charge of +1 the defect can capture an electron from the conduction-band bottom, which frees 1.16 eV. The atoms then rearrange, by 47.3 amu^½ Å in mass-weighted distance, and give 0.29 eV to phonons, so the emission peaks at 0.87 eV. An atom moves by 1.5 Å or more, so that distance is too long if a like site lies nearer. By the forces that set off that motion, the phonons' mean energy is 18 meV, and so the Huang–Rhys factor is 16. That makes the band 0.17 eV wide at half its height in the cold, and 0.29 eV at 300 K. The two states' parabolas cross 0.66 eV up, which is the classical barrier to capture without light. Any error in HSE06's gap passes into these energies. One pair of parabolas doesn't describe so long a move, so the phonons' energy, the Huang–Rhys factor and the barrier can't be trusted. In our tests in GaN, this method's emission peaks were 0.15 to 0.9 eV too low.", "At a charge of −1, where it isn't stable, the last carriers may be the band's own, which only so small a cell holds near the defect. The charge +1 is stable by only 0.03 eV, which is within this method's error, so it may not be stable at all. Each charge's spin was chosen in PBEsol, at a k-point that splits degenerate levels, so a higher one may be the true one. Only its likeliest places were calculated, so a lower one may have been missed. Only the nearest neighbours are listed, so longer bonds may be left out.", "Another form of this crystal is 1 meV per atom lower, so this one may be unstable to a distortion that this supercell can't hold.", "The remaining notes are on the crystal's structure and ground state.", "At its size, the gap in r²SCAN is typically 20 to 40% too narrow, by our tests, and can be under half the real one."]}, "run_times": {"this_property": ["Our DFT code, r²SCAN single point (20 atoms, 36 k-points): 16 s on 4 vCPUs (AMD EPYC).", "Our DFT code, HSE06 single point with band energies (20 atoms, 64 k-points, bands at 3 k-points): 4.0 min on 16 vCPUs (AMD EPYC).", "Our DFT code, r²SCAN single point with band energies (20 atoms, 64 k-points, bands at 4 k-points): 18 s on 4 vCPUs (AMD EPYC).", "Our DFT code, r²SCAN DFPT Γ-point phonons, permittivity and Born charges with their ground state (20 atoms, 72 k-points, further k-points of its own for the field's response): 2.4 min on 16 vCPUs (AMD EPYC).", "pydefect, finite-size charge corrections, 19 runs: 2 to 3 s each on 4 vCPUs, summing to 44 s.", "Its runs, timed or not, include those on the perfect crystal, and any on an element, but not those behind its hull of competing phases."]}}